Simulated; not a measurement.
{"formula": "LaHBrCl", "space_group": "R3m", "property": "band gap", "method": {"name": "HSE06, without phonons or spin–orbit coupling, but for the values that name the coupling", "program": "dft"}, "notes": ["Coordinates of k are in the reciprocal axes of the conventional cell."], "structure": {"cell": {"a": 4.068, "c": 20.093}, "sites": [["La", "3a", 0, 0, 0], ["H", "3a", 0, 0, 0.3344], ["Br", "3a", 0, 0, 0.7649], ["Cl", "3a", 0, 0, 0.5798]], "relaxed_in": "r²SCAN+rVV10", "starting_structure": "a calculated one from the Alexandria database"}, "values": {"band_gap_eV": 5.23, "gap_type": "direct", "valence_top_at": "zone-boundary point k = (0, 0, 1.5)", "conduction_bottom_at": "zone-boundary point k = (0, 0, 1.5)", "least_direct_gap_eV": 5.23, "band_gap_with_spin_orbit_eV": 5.14}, "ground_state": {"method": "r²SCAN+rVV10", "program": "dft", "energy_above_hull_meV_per_atom": 0, "band_gap_eV": 4.44, "magnetic_order": "none"}, "notes_on_the_results": {"notes": ["The valence bands are as high at a point near k = (0.03, 0.07, 1.47), to within 0.01 eV.", "The gap with spin–orbit coupling is HSE06's, less the 0.09 eV that the coupling takes from the gap in r²SCAN on this structure."], "on_the_method": {"known_error": "In our tests on ten ionic halides to which it gave 4 to 6 eV, HSE06 was 1.1 to 2.6 eV narrower than the measured band gap."}}, "run_times": {"this_property": ["HSE06 single point with band energies (4 atoms, 64 k-points, bands at 7 k-points): 9 s on 16 vCPUs (AMD EPYC).", "r²SCAN single point, 2 runs (4 atoms): 5 s (108 k-points) and 7 s (500 k-points) on 4 vCPUs (AMD EPYC).", "r²SCAN single point with band energies, 3 runs (4 atoms, 108 k-points): from 6 s (bands at 15 k-points) to 8 s (bands at 47 k-points) on 4 vCPUs (AMD EPYC), summing to 22 s.", "r²SCAN+SOC single point with band energies (4 atoms, 108 k-points, with a search for the band edges over many further k-points): 7 s on 16 vCPUs (AMD EPYC).", "Together these used 6.5 vCPU-minutes.", "Of these, the runs added for a study of the band edges with spin–orbit coupling (methods run: r²SCAN, r²SCAN+SOC) used 4.1 vCPU-minutes.", "A calculation may also rest on runs that weren't added for it."]}}